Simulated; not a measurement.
{"formula": "Bi2Mo3O12", "space_group": "P2_1/c", "property": "phonon spectrum", "method": {"name": "harmonic phonons by finite displacements in r²SCAN", "program": "The DFT code for the forces and phonopy 4.13 for the interpolation, with our own scripts for the force constants and sums", "known_error": "In our tests of r²SCAN on insulators without moments, the highest optical frequency at Γ, without any longitudinal shift, was typically 1.3% from the measured one (91 crystals) and the entropy at 298 K 1.2% (62), with nine in ten within about 6 and 4%, but one soft polar mode was 30% too low."}, "notes": ["The force constants are from frozen waves at 8 distinct wavevectors, on a superlattice that is at least 15 Å across.", "The LO–TO splitting is from Born charges and ε∞ found by perturbation theory with r²SCAN.", "The sums over the modes are given whether or not the crystal survives to each temperature, and leave out anharmonicity and thermal expansion.", "An instability between the calculated wavevectors could be missed, as could a weak one to a uniform strain.", "The Debye temperature is that of a Debye spectrum with the same mean frequency, and can lie far from the usual one, which rests on the sound waves.", "The dispersion's lines are in the reciprocal axes of the conventional cell, and run from Γ up to the wave that doubles the primitive cell. A point with * is interpolated, which is least sure for the lowest branches, and can make a real mode imaginary. At ζ = 0 the longitudinal modes have their shift for that direction. Only the lowest and the highest modes are listed, and … stands for the rest.", "Wavevectors q are in the reciprocal axes of the conventional cell.", "The vibrations are calculated without spin–orbit coupling, which can shift them with such heavy atoms.", "The remaining notes are on the crystal's structure and ground state.", "With spin–orbit coupling a gap in r²SCAN is usually too narrow, so it needn't be nearer the real one than the gap without."], "caution": "The crystal's structure or ground state is in some doubt; see the notes after the results.", "values": {"has_imaginary_modes": false, "highest_frequency_cm-1": 984, "optical_frequencies_at_gamma_cm-1": [38, 39, 41, 48, 50, 50, 51, 54, 60, 60, 60, 64, 66, 70, 71, 72, 74, 75, 78, 78, 81, 85, 85, 86, 86, 89, 90, 93, 96, 96, 96, 102, 103, 104, 104, 106, 113, 115, 116, 120, 127, 132, 135, 138, 140, 140, 142, 146, 148, 149, 150, 157, 158, 159, 161, 162, 163, 169, 172, 172, 174, 176, 177, 178, 185, 186, 187, 188, 191, 193, 193, 196, 197, 199, 199, 202, 208, 212, 214, 217, 223, 234, 235, 236, 240, 258, 261, 262, 263, 274, 281, 282, 282, 284, 289, 295, 298, 302, 305, 308, 310, 311, 315, 320, 321, 321, 323, 325, 331, 334, 341, 343, 347, 348, 354, 358, 360, 361, 361, 368, 369, 370, 370, 373, 378, 380, 382, 383, 387, 389, 389, 390, 390, 396, 396, 402, 403, 405, 410, 411, 411, 412, 437, 445, 452, 458, 458, 489, 489, 490, 492, 503, 504, 544, 551, 554, 557, 644, 644, 652, 654, 655, 657, 668, 672, 676, 685, 699, 706, 712, 717, 719, 725, 731, 738, 748, 751, 809, 810, 816, 832, 837, 837, 846, 859, 859, 861, 865, 881, 907, 908, 913, 925, 935, 938, 944, 950, 974, 978, 982, 983], "frequencies_at_zone_boundary_cm-1": {"q = (0, 0, 1/2)": [23, 23, 29, 29, 43, 43, 47, 47, 52, 52, 57, 57, 61, 61, 67, 67, 67, 67, 72, 72, 77, 77, 82, 82, 85, 85, 87, 87, 92, 92, 93, 93, 96, 96, 100, 100, 104, 104, 108, 108, 120, 120, 124, 124, 133, 133, 140, 140, 144, 144, 149, 149, 152, 152, 154, 154, 163, 163, 165, 165, 170, 170, 172, 172, 178, 178, 182, 182, 187, 187, 188, 188, 195, 195, 197, 197, 201, 201, 208, 208, 211, 211, 222, 222, 231, 231, 241, 241, 258, 258, 262, 262, 277, 277, 282, 282, 290, 290, 295, 295, 299, 299, 312, 312, 314, 314, 318, 318, 321, 321, 330, 330, 342, 342, 350, 350, 354, 354, 358, 358, 364, 364, 367, 367, 370, 370, 376, 376, 383, 383, 386, 386, 389, 389, 392, 392, 394, 394, 397, 397, 408, 408, 411, 411, 426, 426, 450, 450, 455, 455, 490, 490, 491, 491, 504, 504, 548, 548, 554, 554, 648, 648, 655, 655, 662, 662, 677, 677, 688, 688, 709, 709, 725, 725, 730, 730, 737, 737, 744, 744, 809, 809, 832, 832, 838, 838, 858, 858, 862, 862, 884, 884, 910, 910, 919, 919, 935, 935, 952, 952, 976, 976, 983, 983], "q = (0, 1/2, 0)": [27, 27, 31, 31, 42, 42, 49, 49, 52, 52, 55, 55, 61, 61, 66, 66, 67, 67, 70, 70, 71, 71, 77, 77, 83, 83, 86, 86, 94, 94, 98, 98, 99, 99, 102, 102, 106, 106, 109, 109, 122, 122, 124, 124, 134, 134, 139, 139, 142, 142, 148, 148, 155, 155, 161, 161, 163, 163, 167, 167, 169, 169, 174, 174, 177, 177, 179, 179, 185, 185, 186, 186, 188, 188, 196, 196, 199, 199, 207, 207, 218, 218, 223, 223, 228, 228, 238, 238, 259, 259, 261, 261, 282, 282, 283, 283, 286, 286, 299, 299, 308, 308, 311, 311, 314, 314, 319, 319, 323, 323, 326, 326, 340, 340, 346, 346, 347, 347, 355, 355, 364, 364, 369, 369, 373, 373, 375, 375, 381, 381, 385, 385, 388, 388, 391, 391, 396, 396, 402, 402, 407, 407, 413, 413, 440, 440, 449, 449, 461, 461, 490, 490, 491, 491, 503, 503, 548, 548, 559, 559, 644, 644, 654, 654, 656, 656, 671, 671, 682, 682, 705, 705, 717, 717, 724, 724, 735, 735, 763, 763, 808, 808, 831, 831, 836, 836, 855, 855, 856, 856, 872, 872, 911, 911, 926, 926, 939, 939, 951, 951, 979, 979, 983, 983], "q = (1/2, 0, 0)": [33, 41, 46, 48, 50, 51, 51, 54, 56, 56, 58, 58, 59, 64, 67, 68, 70, 73, 74, 76, 77, 80, 83, 85, 87, 88, 92, 92, 92, 95, 97, 100, 101, 101, 104, 104, 106, 107, 110, 112, 113, 119, 123, 126, 127, 131, 138, 142, 143, 144, 148, 150, 150, 150, 159, 161, 161, 165, 166, 167, 170, 170, 171, 174, 175, 176, 178, 180, 183, 185, 186, 188, 191, 196, 196, 200, 200, 202, 204, 211, 212, 214, 224, 228, 236, 236, 243, 249, 259, 261, 262, 264, 278, 278, 280, 284, 293, 294, 295, 297, 300, 301, 302, 307, 314, 317, 319, 319, 324, 324, 328, 335, 338, 340, 340, 343, 350, 351, 354, 355, 363, 366, 366, 367, 371, 375, 375, 378, 378, 381, 382, 382, 386, 388, 389, 389, 394, 398, 398, 400, 401, 409, 413, 422, 429, 434, 452, 453, 454, 456, 477, 481, 481, 483, 503, 504, 595, 597, 599, 612, 630, 641, 646, 663, 666, 669, 671, 674, 687, 691, 696, 709, 716, 717, 724, 737, 740, 748, 760, 761, 810, 813, 829, 832, 837, 839, 843, 850, 873, 874, 878, 890, 905, 911, 915, 916, 933, 942, 945, 948, 975, 976, 979, 981], "q = (0, 1/2, 1/2)": [35, 35, 37, 37, 43, 43, 44, 44, 48, 48, 57, 57, 59, 59, 67, 67, 68, 68, 73, 73, 75, 75, 78, 78, 82, 82, 87, 87, 93, 93, 96, 96, 99, 99, 101, 101, 106, 106, 111, 111, 113, 113, 128, 128, 133, 133, 139, 139, 145, 145, 146, 146, 152, 152, 161, 161, 164, 164, 165, 165, 171, 171, 174, 174, 177, 177, 180, 180, 181, 181, 186, 186, 191, 191, 200, 200, 202, 202, 203, 203, 218, 218, 222, 222, 230, 230, 237, 237, 260, 260, 261, 261, 278, 278, 282, 282, 288, 288, 299, 299, 310, 310, 311, 311, 315, 315, 317, 317, 319, 319, 327, 327, 343, 343, 345, 345, 352, 352, 356, 356, 364, 364, 365, 365, 376, 376, 377, 377, 384, 384, 386, 386, 391, 391, 391, 391, 393, 393, 400, 400, 407, 407, 410, 410, 427, 427, 450, 450, 455, 455, 490, 490, 491, 491, 504, 504, 551, 551, 552, 552, 651, 651, 655, 655, 662, 662, 669, 669, 690, 690, 705, 705, 721, 721, 730, 730, 731, 731, 757, 757, 811, 811, 828, 828, 846, 846, 854, 854, 859, 859, 868, 868, 916, 916, 917, 917, 940, 940, 952, 952, 976, 976, 984, 984], "q = (1/2, 0, 1/2)": [36, 36, 47, 47, 50, 50, 52, 52, 58, 58, 58, 58, 65, 65, 68, 68, 69, 69, 72, 72, 80, 80, 83, 83, 91, 91, 95, 95, 96, 96, 97, 97, 99, 99, 100, 100, 105, 105, 113, 113, 115, 115, 125, 125, 134, 134, 138, 138, 143, 143, 147, 147, 155, 155, 158, 158, 161, 161, 167, 167, 170, 170, 171, 171, 176, 176, 179, 179, 185, 185, 187, 187, 191, 191, 198, 198, 205, 205, 208, 208, 217, 217, 222, 222, 238, 238, 242, 242, 259, 259, 270, 270, 275, 275, 287, 287, 290, 290, 294, 294, 303, 303, 305, 305, 313, 313, 321, 321, 325, 325, 332, 332, 338, 338, 343, 343, 350, 350, 353, 353, 361, 361, 367, 367, 376, 376, 377, 377, 378, 378, 383, 383, 386, 386, 389, 389, 394, 394, 400, 400, 411, 411, 411, 411, 434, 434, 453, 453, 455, 455, 478, 478, 483, 483, 504, 504, 597, 597, 607, 607, 623, 623, 654, 654, 672, 672, 680, 680, 692, 692, 706, 706, 712, 712, 724, 724, 748, 748, 761, 761, 810, 810, 832, 832, 838, 838, 846, 846, 875, 875, 881, 881, 907, 907, 916, 916, 936, 936, 947, 947, 976, 976, 980, 980], "q = (1/2, 1/2, 1/2)": [37, 37, 48, 48, 53, 53, 55, 55, 57, 57, 58, 58, 61, 61, 66, 66, 72, 72, 75, 75, 81, 81, 82, 82, 88, 88, 95, 95, 96, 96, 97, 97, 100, 100, 101, 101, 109, 109, 110, 110, 116, 116, 122, 122, 128, 128, 144, 144, 145, 145, 150, 150, 150, 150, 156, 156, 162, 162, 162, 162, 169, 169, 172, 172, 178, 178, 178, 178, 187, 187, 192, 192, 194, 194, 195, 195, 201, 201, 207, 207, 215, 215, 222, 222, 238, 238, 242, 242, 263, 263, 264, 264, 279, 279, 285, 285, 296, 296, 296, 296, 298, 298, 302, 302, 317, 317, 319, 319, 327, 327, 331, 331, 339, 339, 346, 346, 350, 350, 355, 355, 358, 358, 365, 365, 372, 372, 376, 376, 380, 380, 383, 383, 390, 390, 392, 392, 395, 395, 399, 399, 405, 405, 416, 416, 433, 433, 454, 454, 454, 454, 479, 479, 482, 482, 504, 504, 592, 592, 616, 616, 625, 625, 648, 648, 669, 669, 680, 680, 697, 697, 700, 700, 716, 716, 725, 725, 744, 744, 758, 758, 811, 811, 832, 832, 843, 843, 844, 844, 868, 868, 876, 876, 913, 913, 917, 917, 937, 937, 947, 947, 977, 977, 980, 980], "q = (1/2, 1/2, 0)": [44, 44, 47, 47, 52, 52, 52, 52, 55, 55, 58, 58, 61, 61, 66, 66, 72, 72, 75, 75, 79, 79, 84, 84, 86, 86, 93, 93, 96, 96, 97, 97, 101, 101, 102, 102, 108, 108, 112, 112, 116, 116, 119, 119, 132, 132, 139, 139, 144, 144, 147, 147, 154, 154, 157, 157, 159, 159, 164, 164, 171, 171, 173, 173, 175, 175, 178, 178, 186, 186, 191, 191, 193, 193, 198, 198, 201, 201, 210, 210, 213, 213, 222, 222, 236, 236, 243, 243, 263, 263, 268, 268, 278, 278, 284, 284, 294, 294, 295, 295, 300, 300, 300, 300, 317, 317, 320, 320, 323, 323, 331, 331, 340, 340, 345, 345, 350, 350, 353, 353, 361, 361, 364, 364, 371, 371, 377, 377, 380, 380, 384, 384, 388, 388, 393, 393, 396, 396, 399, 399, 401, 401, 422, 422, 430, 430, 454, 454, 455, 455, 479, 479, 482, 482, 504, 504, 595, 595, 603, 603, 637, 637, 652, 652, 669, 669, 683, 683, 691, 691, 705, 705, 710, 710, 722, 722, 743, 743, 758, 758, 809, 809, 832, 832, 836, 836, 855, 855, 869, 869, 874, 874, 913, 913, 917, 917, 937, 937, 947, 947, 976, 976, 981, 981]}, "dispersion_cm-1": {"(ζ, 0, 0)": {"ζ = 0": [0, 0, 0, 38, 39, 41, 49, 50, 50, 52, 54, 59, 60, 60, 63, 66, 70, "…", 952, 974, 978, 982, 983], "ζ = 1/4*": [21, 24, 43, 44, 45, 45, 49, 51, 52, 57, 57, 61, 62, 62, 65, "…", 950, 974, 977, 981, 982], "ζ = 1/2": [33, 41, 46, 48, 50, 51, 51, 54, 56, 56, 58, 58, 59, 64, 67, 68, "…", 948, 975, 976, 979, 981]}, "(0, ζ, 0)": {"ζ = 0": [0, 0, 0, 38, 40, 41, 49, 50, 50, 51, 54, 59, 60, 60, 64, 66, 70, "…", 951, 978, 981, 982, 983], "ζ = 1/4*": [14, 17, 28, 36, 39, 40, 45, 49, 50, 52, 55, 58, 60, 61, 65, "…", 951, 978, 980, 983, 983], "ζ = 1/2": [27, 27, 31, 31, 42, 42, 49, 49, 51, 51, 55, 55, 61, 61, 66, 66, 67, 67, 70, 70, 71, 71, 77, 77, 83, 83, 86, 86, 94, 94, "…", 926, 926, 939, 939, 951, 951, 979, 979, 983, 983]}, "(0, 0, ζ)": {"ζ = 0": [0, 0, 0, 38, 39, 41, 49, 50, 50, 52, 54, 59, 60, 60, 63, 66, 70, "…", 957, 974, 980, 982, 983], "ζ = 1/4*": [12, 15, 25, 33, 39, 41, 46, 48, 52, 54, 55, 58, 62, 62, 63, "…", 956, 974, 978, 982, 983], "ζ = 1/2": [23, 23, 29, 29, 43, 43, 47, 47, 52, 52, 57, 57, 61, 61, 67, 67, 67, 67, 72, 72, 77, 77, 82, 82, 85, 85, 87, 87, 92, 92, "…", 919, 919, 935, 935, 952, 952, 976, 976, 983, 983]}}, "density_of_states": {"bin_width_cm-1": 50, "percent_of_modes": [3, 13, 9, 12, 6, 6, 8, 11, 4, 4, 1, 2, 1, 4, 4, 1, 3, 3, 4, 2]}, "mean_frequency_cm-1": 363, "mean_frequency_by_element_cm-1": {"Bi": 96, "Mo": 278, "O": 428}, "debye_temperature_of_the_mean_frequency_K": 696, "widest_gap_cm-1": 40, "branch_groups": [{"branches": 150, "range_cm-1": [0, 468], "kinetic_energy_percent": {"O": 64, "Mo": 20, "Bi": 16}}, {"branches": 4, "range_cm-1": [477, 494], "kinetic_energy_percent": {"O": 98}}, {"branches": 2, "range_cm-1": [503, 504], "kinetic_energy_percent": {"O": 95}}, {"branches": 24, "range_cm-1": [544, 773], "kinetic_energy_percent": {"O": 87, "Mo": 13}}, {"branches": 12, "range_cm-1": [808, 893], "kinetic_energy_percent": {"O": 85, "Mo": 15}}, {"branches": 4, "range_cm-1": [905, 926], "kinetic_energy_percent": {"O": 92}}, {"branches": 4, "range_cm-1": [933, 957], "kinetic_energy_percent": {"O": 89, "Mo": 11}}, {"branches": 4, "range_cm-1": [974, 984], "kinetic_energy_percent": {"O": 87, "Mo": 13}}], "zero_point_energy_meV_per_atom": 67.5, "vibrational_free_energy_meV_per_atom": {"50 K": 67, "100 K": 64, "200 K": 52, "298 K": 32, "600 K": -64, "1000 K": -246}, "vibrational_entropy_J_per_K_mol_atoms": {"50 K": 2.6, "100 K": 7.3, "200 K": 15.9, "298 K": 22.8, "600 K": 37.5, "1000 K": 49.6}, "isochoric_heat_capacity_J_per_K_mol_atoms": {"50 K": 4.5, "100 K": 9.4, "200 K": 15.5, "298 K": 18.8, "600 K": 22.8, "1000 K": 24.1}, "isochoric_specific_heat_at_298_K_J_per_g_K": 0.357, "mean_on_site_force_constant_N_per_m": {"Bi": 166, "Mo": 802, "O": 236}, "rms_displacement_along_one_axis_at_298_K_Å": {"Bi": 0.092, "Mo": 0.089, "O": 0.114}, "rms_displacement_along_one_axis_at_0_K_Å": {"Bi": 0.033, "Mo": 0.037, "O": 0.063}, "rms_displacement_by_axis_at_298_K_Å": {"Bi": {"a": 0.091, "b": 0.098, "c": 0.086}, "Mo": {"a": 0.086, "b": 0.077, "c": 0.1}, "O": {"a": 0.114, "b": 0.105, "c": 0.122}}}, "structure": {"cell": {"a": 7.709, "b": 11.463, "c": 11.951, "beta": 114.61}, "sites": [["Bi", "4e", 0.09, 0.1294, 0.4181], ["Bi", "4e", 0.2634, 0.6329, 0.7562], ["Mo", "4e", 0.0435, 0.6139, 0.4191], ["Mo", "4e", 0.2601, 0.1321, 0.8006], ["Mo", "4e", 0.4241, 0.6501, 0.1073], ["O", "4e", 0.0444, 0.2087, 0.8007], ["O", "4e", 0.0606, 0.0542, 0.2394], ["O", "4e", 0.1276, 0.2108, 0.0783], ["O", "4e", 0.1345, 0.5493, 0.5777], ["O", "4e", 0.1564, 0.0584, 0.6603], ["O", "4e", 0.2219, 0.6962, 0.1489], ["O", "4e", 0.2319, 0.7043, 0.4328], ["O", "4e", 0.2962, 0.5606, 0.9791], ["O", "4e", 0.3035, 0.0289, 0.9111], ["O", "4e", 0.3754, 0.2069, 0.4284], ["O", "4e", 0.4568, 0.0503, 0.2799], ["O", "4e", 0.4881, 0.185, 0.7973]], "relaxed_in": "r²SCAN", "starting_structure": "a calculated one from the Materials Project"}, "ground_state": {"method": "r²SCAN", "program": "dft", "energy_above_hull_meV_per_atom": 0, "magnetic_order": "none"}, "notes_on_the_results": {"notes": ["The optical frequencies at Γ are without the shift of the longitudinal modes, which takes none above the highest.", "The zone's boundary is listed only where a wave doubles the cell. The softest mode there has 52% of its kinetic energy on Bi, 28% on Mo and 20% on O, and moves the atoms mostly along a.", "The remaining notes are on the crystal's structure and ground state.", "The ground state's band edges weren't searched for again with spin–orbit coupling, so its gap with that may be too wide.", "Without spin–orbit coupling, a wide gap in r²SCAN of an oxide of Bi is typically within about 10% of the measured edge of absorption."]}, "run_times": {"this_property": ["r²SCAN single point, 460 runs: from 51 s (68 atoms, 32 k-points) to 9.5 min (136 atoms, 16 k-points) on 16 vCPUs (AMD EPYC), summing to 25 h.", "r²SCAN DFPT permittivity and Born charges with their ground state (68 atoms, 20 k-points, further k-points of its own for the field's response): 2.1 min on 16 vCPUs (AMD EPYC).", "phonopy, phonon spectrum and thermal properties from given force constants (68 atoms): 26 s on 4 vCPUs (AMD EPYC).", "phonopy, phonon density of states from given force constants (68 atoms): 7 s on 4 vCPUs (AMD EPYC).", "phonopy, phonon dispersion from given force constants (68 atoms): 3 s on 4 vCPUs (AMD EPYC).", "Together these used 401 vCPU-hours."]}}